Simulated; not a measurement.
{"formula": "Ca2TiO(PO4)2", "space_group": "Cc", "property": "second-order optical susceptibility", "method": {"name": "r²SCAN perturbation theory to third order, for the electrons at low frequency with the ions held", "program": "The DFT code, with our own scripts for the figures over directions", "known_error": "In our tests on 17 crystals with gaps over 1.5 eV in r²SCAN, a main entry was typically 15% from the one measured with infrared light and at worst 3 times it, in NaNO₂, and small entries were far rougher."}, "notes": ["The response has local fields but no excitons, and keeps r²SCAN's own gap, which is about 3.4 eV on its k-mesh, though a mesh can miss the band edges.", "d is half of χ⁽²⁾, in Voigt's notation with x along a, y along b and z normal to both. Symmetry, and Kleinman's at low frequency, gives the entries that aren't listed, and all change sign in the inverted crystal.", "A powder's d is Kurtz and Perry's root mean square over orientations, which ignores phase matching. The largest d is a size, without its sign.", "Miller's ratio is the powder's d over the cube of the mean linear susceptibility.", "The remaining notes are on the crystal's structure and ground state.", "In a wide-gap oxide of Ti, V, Nb, Ta, Mo or W, the gap in r²SCAN is typically 0 to 15% below the measured edge of absorption, by our tests."], "structure": {"cell": {"a": 7.155, "b": 15.482, "c": 6.659, "beta": 120.02}, "sites": [["Ca", "4a", 0, 0.0428, 0], ["Ca", "4a", 0.0045, 0.3781, 0.5068], ["Ti", "4a", 0.2376, 0.2467, 0.2414], ["P", "4a", 0.004, 0.1608, 0.5078], ["P", "4a", 0.0038, 0.4265, 0.0073], ["O", "4a", 0.005, 0.2013, 0.0105], ["O", "4a", 0.1168, 0.1038, 0.7236], ["O", "4a", 0.1174, 0.3658, 0.2241], ["O", "4a", 0.1664, 0.2223, 0.4882], ["O", "4a", 0.1753, 0.482, 0.0012], ["O", "4a", 0.3336, 0.0185, 0.5166], ["O", "4a", 0.3441, 0.2762, 0.0259], ["O", "4a", 0.3896, 0.3963, 0.7925], ["O", "4a", 0.3923, 0.1333, 0.2895]], "relaxed_in": "r²SCAN", "starting_structure": "a guess, made by putting other elements into another crystal's structure, and relaxing or resizing it with learned potentials"}, "values": {"powder_d_pm_per_V": 5.56, "largest_d_with_pump_and_harmonic_polarised_alike_pm_per_V": 11.5, "light_polarised_for_that_d": "at θ = 37° from z and φ = 0° from x", "d_pm_per_V": {"d33": 7.57, "d11": 4.58, "d13": 3.3, "d31": 3.23, "d32": 0.96, "d12": 0.93}, "refractive_indices_for_light_polarised": {"along b": 1.84, "at θ = 52° from z and φ = 180° from x": 1.849, "at θ = 38° from z and φ = 0° from x": 1.924}, "miller_ratio_pm_per_V": 0.355}, "ground_state": {"method": "r²SCAN", "program": "dft", "energy_above_hull_meV_per_atom": 10, "magnetic_order": "none"}, "run_times": {"this_property": ["r²SCAN DFPT Raman tensors and χ⁽²⁾ with their ground state (28 atoms, 3×3×3 k-mesh, 80-point k-mesh for the density and further k-points of its own for the field's response): 8.1 min on 16 vCPUs (Intel Xeon)."]}}